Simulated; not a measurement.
{"formula": "NH4Fe(HAsO4)2", "space_group": "P-1", "property": "magnetic ground state among collinear orders", "method": {"name": "r²SCAN+U (U = 2.5 eV on Fe)", "program": "dft", "known_error": "On oxides and halides with a U in our tests, it told rightly whether a magnet has a net moment or is an antiferromagnet in 158 of 184, missed measured ordered moments by 0.3 μB on average, and gave an order to 10 of 11 that really have none. Its competing phases and elements may have used any of our builds. Put on one zero, their energies agreed within 0.13 meV per atom in nine of ten, but about one magnetic run in fifty ended in another state."}, "notes": ["The moments are spins alone, and a site's is that within a sphere whose radius is about 0.4 of its atom's shortest bond.", "A label such as Fe1 counts that element's sites, in the structure's order.", "In our tests on oxides, the gap in r²SCAN with a U missed measured ones by 0.5 eV on average, and was about as often too wide as too narrow."], "caution": "Some of these results are doubtful; see the notes after them.", "values": {"magnetic_order": "antiferromagnetic", "kind_of_order_is_decided_in_this_method": true, "net_moment_μB_per_formula_unit": 0.0, "site_moments_μB": {"Fe1": [4.03, -4.03], "Fe2": [4.03, -4.03], "O1": [0.05, -0.05], "O2": [0.06, -0.06], "O5": [0.07, -0.07], "O6": [0.07, -0.07], "O7": [0.08, -0.08], "O8": [0.07, -0.07], "O10": [0.06, -0.06], "O11": [0.09, -0.09], "O12": [0.05, -0.05]}, "list_of_orders": [{"order": "the ground state's order (spins opposed in none of the Fe1–Fe2 pairs at 4.82 Å, all of the Fe2–Fe2 pairs at 4.91 Å, all at 5.22 Å and all at 5.36 Å)", "energy_meV_per_magnetic_atom": -12.4}, {"order": "spins opposed in all of the Fe1–Fe2 pairs at 4.82 Å, none of the Fe2–Fe2 pairs at 4.91 Å, none at 5.22 Å and none at 5.36 Å", "energy_meV_per_magnetic_atom": -11.2}, {"order": "spins opposed in all of the Fe1–Fe2 pairs at 4.82 Å, none of the Fe2–Fe2 pairs at 4.91 Å, none at 5.22 Å and all at 5.36 Å", "energy_meV_per_magnetic_atom": -10.6}, {"order": "parallel spins", "energy_meV_per_magnetic_atom": 0}]}, "structure": {"cell": {"a": 7.253, "b": 9.082, "c": 9.759, "alpha": 64.52, "beta": 71.25, "gamma": 70.15}, "sites": [["N", "1a", 0, 0, 0], ["N", "2i", 0.1035, 0.1561, 0.5368], ["H", "2i", 0.0491, 0.7939, 0.4368], ["H", "2i", 0.1345, 0.933, 0.0305], ["H", "2i", 0.0393, 0.1221, -0.0203], ["H", "2i", 0.1498, 0.1902, 0.4189], ["H", "2i", 0.0919, 0.7437, 0.7349], ["H", "2i", 0.1337, 0.0273, 0.591], ["H", "2i", 0.1784, 0.2006, 0.5779], ["H", "2i", 0.2239, 0.5492, 0.3041], ["H", "2i", 0.3999, 0.968, 0.7709], ["Fe", "1h", 0.5, 0.5, 0.5], ["Fe", "2i", 0.2994, 0.2733, 0.0579], ["As", "2i", 0.0445, 0.4347, 0.7853], ["As", "2i", 0.406, 0.6521, 0.7754], ["As", "2i", 0.4199, 0.8738, 0.2348], ["O", "2i", 0.0721, 0.3717, 0.21], ["O", "2i", 0.0886, 0.2771, 0.955], ["O", "2i", 0.1006, 0.6351, 0.2714], ["O", "2i", 0.2052, 0.7994, 0.6974], ["O", "2i", 0.2417, 0.054, 0.2113], ["O", "2i", 0.2585, 0.4477, 0.6554], ["O", "2i", 0.3106, 0.5075, 0.9332], ["O", "2i", 0.3334, 0.7278, 0.3988], ["O", "2i", 0.3742, 0.0922, 0.7391], ["O", "2i", 0.4259, 0.4174, 0.3619], ["O", "2i", 0.4709, 0.8216, 0.0788], ["O", "2i", 0.4952, 0.2325, 0.1849]], "relaxed_in": "r²SCAN+U (U = 2.5 eV on Fe)", "starting_structure": "a measured one from the Crystallography Open Database"}, "ground_state": {"method": "r²SCAN+U", "program": "dft", "energy_above_hull_meV_per_atom": 94}, "notes_on_the_results": {"notes": ["By their coarse meshes of k-points, the list's energies can be several meV off.", "Spins are parallel out to 4.83 Å, and opposed in all of the Fe2–Fe2 pairs at 4.91 Å and in all at 5.22 Å. The spins form alternating (001) layers, 1.0 to 3.8 Å apart.", "This is the lowest state found from 18 collinear starts. The list's distances and energies, per Fe, are from rougher runs with fewer k-points, on the structure relaxed from parallel spins. With the two compared states relaxed and with the full k-points, this state lies 12.5 meV per Fe below parallel spins. The list leaves out further states, from −10.4 up."]}}